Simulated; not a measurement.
{"formula": "Ag7PS6", "space_group": "P2_13", "property": "relaxed structure and formation energy", "method": {"name": "r²SCAN", "program": "dft", "known_error": "On compounds other than oxides and halides in our tests, it missed measured formation enthalpies by 0.06 eV per atom and volumes by 1.6% on average. Its competing phases and elements may have used any of our builds. Put on one zero, their energies agreed within 0.13 meV per atom in nine of ten, but about one magnetic run in fifty ended in another state."}, "notes": ["A learned potential took the relaxation's first steps, and DFT finished it. No distortion of lower symmetry was looked for, except any that an order of spins or orbitals brings, so the crystal may be unstable against one.", "The hull is built from a list of measured and predicted phases of these elements, in the same method. Most of those were relaxed by a learned potential and then loosely by DFT, which in a few left the potential's cell as it was.", "In our tests the cohesive energies of 22 transition metals missed by 0.4 eV per atom on average, and a compound carries its elements' errors in proportion.", "A label such as Ag1 counts that element's sites, in the structure's order.", "The formation energy is relative to fcc Ag, black P (measured enthalpies usually start from red P or else from white P, which lies higher) and orthorhombic S₈.", "Our list of phases has no other structure of this formula, so none was compared.", "r²SCAN puts Cu's and Ag's filled d levels too high, so such a compound's gap is typically 0.6 to 1.1 eV too narrow, and can close."], "values": {"formation_energy_eV_per_atom": -0.218, "energy_above_hull_meV_per_atom": 0, "cohesive_energy_eV_per_atom": 3.16, "band_gap_eV": 1.34, "gap_is_direct": true, "least_direct_gap_eV": 1.34, "density_g_per_cm3": 5.72, "volume_Å3_per_atom": 20.28, "magnetic_order": "none", "dimensions_of_bonding": 3, "is_polar": false, "nearest_neighbours_Å": {"P–S": 2.06, "Ag–S": 2.4}, "neighbours": {"Ag1": "2 S at 2.40 and 2.41 Å (180° apart) and 3 Ag at 2.97 Å", "Ag2": "4 S at 2.53 to 2.78 Å and 3 Ag (1 at 2.95, 1 at 2.97 and 1 at 2.99 Å) [AgS₄, with angles of 94 to 135°]", "Ag3": "4 S (3 at 2.51 to 2.57 and 1 at 3.08 Å) and 2 Ag at 2.95 and 2.99 Å [AgS₄, with angles of 88 to 131°]", "P": "4 S (3 at 2.06 and 1 at 2.08 Å)", "S1": "7 Ag (1 at 2.41, 3 at 2.54 and 3 at 2.74 Å)", "S2 and S4": "1 P at 2.06 to 2.08 Å and 3 Ag at 2.51 to 2.78 Å", "S3": "7 Ag (1 at 2.40, 3 at 2.53 and 3 at 3.08 Å)"}, "lowest_mixture_of_other_formulas": [{"formula": "Ag3PS4", "space_group": "Pmn2_1", "share_of_atoms": 0.571, "formation_energy_eV_per_atom": -0.266, "structure_is_from": "the Materials Project"}, {"formula": "Ag2S", "space_group": "Cmcm", "share_of_atoms": 0.429, "formation_energy_eV_per_atom": -0.125, "structure_is_from": "the Materials Project"}], "energy_above_that_mixture_meV_per_atom": -13}, "structure": {"cell": {"a": 10.433}, "sites": [["Ag", "4a", 0.0983, 0.0983, 0.0983], ["Ag", "12b", 0.016, 0.3499, 0.3226], ["Ag", "12b", 0.0265, 0.762, 0.7608], ["P", "4a", 0.4982, 0.4982, 0.4982], ["S", "4a", 0.2317, 0.2317, 0.2317], ["S", "4a", 0.6132, 0.6132, 0.6132], ["S", "4a", 0.9655, 0.9655, 0.9655], ["S", "12b", 0.1065, 0.6219, 0.1153]], "relaxed_in": "r²SCAN", "before_relaxation": {"source": "a calculated one from the Materials Project", "space_group": "P2_13", "cell": {"a": 10.531}, "sites": [["Ag", "4a", 0.102, 0.102, 0.102], ["Ag", "12b", 0.0166, 0.3475, 0.3234], ["Ag", "12b", 0.0227, 0.7577, 0.7659], ["P", "4a", 0.5014, 0.5014, 0.5014], ["S", "4a", 0.2353, 0.2353, 0.2353], ["S", "4a", 0.6154, 0.6154, 0.6154], ["S", "4a", 0.9692, 0.9692, 0.9692], ["S", "12b", 0.1046, 0.6169, 0.1183]]}}, "measured": ["The measured hardness is 0.903 GPa, an intrinsic hardness, corrected for the effect of load, by microindentation, on a single crystal (Pogodin et al., 2024)."], "notes_on_the_results": {"notes": ["Through its 2 S, Ag1 shares corners with 12 Ag (Ag–S–Ag 74 to 133°). Through its 4 S, Ag2 shares an edge with 1 Ag, and corners with 14 Ag (Ag–S–Ag 69 to 140°) and 2 P. Through its 4 S, Ag3 shares edges with 3 Ag, and corners with 10 Ag (Ag–S–Ag 69 to 140°) and 2 P. Through its 4 S, P shares corners with 12 Ag.", "The relaxed crystal is itself among the listed phases, one from the Materials Project, and the Materials Project or the COD lists a sample in its space group.", "No moments survive from a start with parallel spins.", "The band gap is direct, at Γ."]}, "run_times": {"relaxation_and_ground_state": ["The learned potential PET-MAD, first guess at the structure, which DFT may not use (56 atoms): 15 s on 4 vCPUs (AMD EPYC).", "r²SCAN single point, 2 runs (56 atoms): 20 s (32 k-points) and 31 s (3×3×3 k-mesh, spin-polarised) on 16 vCPUs (AMD EPYC).", "r²SCAN relaxation (56 atoms, 3×3×3 k-mesh, 5 steps): 35 s on 16 vCPUs (AMD EPYC).", "r²SCAN single point with band energies, 3 runs (56 atoms, 3×3×3 k-mesh): from 34 s (bands at 9 k-points) to 45 s (bands at 15 k-points) on 16 vCPUs (AMD EPYC), summing to 2.0 min.", "Together these used 57 vCPU-minutes."]}}